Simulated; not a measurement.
{"formula": "LaIClF", "space_group": "R3m", "property": "effective masses", "method": {"name": "r²SCAN+rVV10 without spin–orbit coupling or phonons, as the bare bands' conductivity masses, averaged over each edge's carriers at 300 K", "program": "The DFT code and BoltzTraP2 26.3.1"}, "notes": ["A carrier's mass is the harmonic mean over directions.", "The distance to the next band is the least at one k-point, among the states within 0.1 eV of the edge.", "A density-of-states mass gives the effective density of states at 300 K, and can lie under the conductivity mass where a band isn't parabolic.", "Spin–orbit coupling on its heavy atoms can change the masses markedly.", "Spin–orbit coupling splits a degenerate valence top, and can make the holes' density-of-states mass lighter.", "Values are capped at 50 mₑ. A heavier mass is only rough, and the interpolation's noise can make it far too light.", "Coordinates of k are in the reciprocal axes of the conventional cell.", "The remaining notes are on the crystal's structure and ground state.", "The gap of a halide in r²SCAN+rVV10 is typically 25 to 35% too narrow, by our tests.", "With spin–orbit coupling a gap in r²SCAN+rVV10 is usually too narrow, so it needn't be nearer the real one than the gap without."], "caution": "Some of these results are doubtful; see the notes after them.", "structure": {"cell": {"a": 4.226, "c": 21.346}, "sites": [["La", "3a", 0, 0, 0], ["I", "3a", 0, 0, 0.4396], ["Cl", "3a", 0, 0, 0.2533], ["F", "3a", 0, 0, 0.6661]], "relaxed_in": "r²SCAN+rVV10", "starting_structure": "a calculated one from the Alexandria database"}, "values": {"electron_mass_mₑ": 37, "electron_masses_by_direction_mₑ": {"in the ab plane": 29, "along c": "over 50"}, "electron_density_of_states_mass_mₑ": 16, "effective_density_of_conduction_states_at_300_K_per_cm3": 1.7e+21, "conduction_bottom_at": "zone-boundary point k = (0, 0, 1.5)", "distance_to_the_next_conduction_band_eV": 0.04, "hole_mass_mₑ": 1.5, "hole_masses_by_direction_mₑ": {"in the ab plane": 1.0, "along c": 22}, "hole_density_of_states_mass_mₑ": 3.5, "effective_density_of_valence_states_at_300_K_per_cm3": 1.7e+20, "valence_top_at": "Γ", "distance_to_the_next_valence_band_eV": 0.0}, "ground_state": {"method": "r²SCAN+rVV10", "program": "dft", "energy_above_hull_meV_per_atom": 23, "magnetic_order": "none"}, "notes_on_the_results": {"notes": ["Electrons, whose edge lies at the zone-boundary point k = (0, 0, 1.5): 29.0 mₑ in the ab plane and 85 along c, with a harmonic mean of 37.1. Their density-of-states mass, with all bands and valleys, is 16.4 mₑ. At the edge's own wavevector, the next band lies 0.19 eV higher. Among the states within 0.1 eV of the edge, that vertical distance falls to about 0.04 eV.", "Two bands meet at the valence top, to within 5 meV."], "on_the_method": {"known_error": "We have no test on bands as narrow as its electrons', whose masses depend strongly on the functional, and whose real carriers often hop as small polarons, while in our tests the holes' masses of nine semiconductors were 13% off HSE06's."}}, "run_times": {"this_property": ["r²SCAN+rVV10 single point with band energies, 6 runs (4 atoms, 108 k-points): from 11 s (bands at 48 k-points) to 38 s (bands at 320 k-points) on 4 vCPUs (Intel Xeon), summing to 1.7 min.", "BoltzTraP2, band interpolation and Boltzmann transport (4 atoms, 9 bands, 313 irreducible k-points): 23 s on 4 vCPUs (AMD EPYC).", "Together these used 8.3 vCPU-minutes."]}}